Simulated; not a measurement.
{"formula": "Na2TbHoS4", "space_group": "P2/m", "property": "refractive index and optical absorption", "method": {"name": "r²SCAN by independent particles, moved to HSE06's gap, without excitons, local fields, phonons or spin–orbit coupling", "program": "our DFT code", "known_error": "We have no test with 4f electrons held in the core, and in our tests on 54 other crystals with direct gaps over 1.2 eV, it missed the refractive index measured below the gap by 3% on average."}, "notes": ["The 4f electrons of Tb and Ho are held in the core, so every transition from or to them is missing, and the real crystal can absorb light below these onsets.", "The onsets share the error of HSE06's gap. In our tests on six semiconductors with 4f electrons in the core, HSE06's gap was narrower than the measured one, mostly an edge of absorption, by 0.35 eV on average and by up to 0.6.", "The remaining notes are on the crystal's structure and ground state.", "Tb and Ho are calculated as trivalent, with their 4f electrons held in the core, so those moments and levels are left out. Their PAW files are pslibrary's, regenerated with an added f projector that was set by agreement with VASP.", "The gap in r²SCAN is usually too narrow, but the 4f levels that are left out, above all Pr's and Tb's, can really lie inside a wide gap, and make the real one narrower still."], "values": {"refractive_index_at_long_wavelengths": 2.22, "electronic_permittivity": 4.93, "refractive_index_at_589_nm": 2.33, "refractive_index_at_589_nm_by_polarisation": {"perpendicular to the ab plane": 2.23, "along b": 2.37, "along a": 2.37}, "birefringence_at_long_wavelengths": 0.116, "birefringence_at_589_nm": 0.144, "abbe_number": 15, "onset_of_direct_absorption_at_1_per_μm_eV": 3.98, "onset_above_band_gap_eV": 0.79, "onset_of_direct_absorption_at_10_per_μm_eV": 4.04, "direct_absorption_at_589_nm_per_μm": 0, "efficiency_of_an_ideal_solar_cell_0.5_μm_thick_by_direct_absorption_percent": 0.1}, "structure": {"cell": {"a": 6.876, "b": 3.97, "c": 7.003, "beta": 109.1}, "sites": [["Na", "1a", 0, 0, 0], ["Na", "1e", 0.5, 0.5, 0], ["Tb", "1f", 0, 0.5, 0.5], ["Ho", "1g", 0.5, 0, 0.5], ["S", "2m", 0.2451, 0, 0.7287], ["S", "2n", 0.2596, 0.5, 0.2723]], "relaxed_in": "r²SCAN", "starting_structure": "a calculated one from the Alexandria database"}, "ground_state": {"method": "r²SCAN", "program": "our DFT code", "energy_above_hull_meV_per_atom": 0, "magnetic_order_without_4f_moments": "none"}, "notes_on_the_results": {"notes": ["Every transition is moved up by 0.54 eV, which makes the least direct gap 3.19 eV, as in HSE06. That is also its band gap.", "The transition across r²SCAN's least direct gap, at Γ, is forbidden or nearly so: its Kane energy 2|p|²/m is under 0.01 eV. The first transition at that point whose mean Kane energy is 1 eV or more lies 0.83 eV higher.", "Direct absorption that is under 1 per μm, but can still matter in a thick piece, begins at the least direct gap of 3.19 eV.", "The polarisations' onsets lie close together: their spread, from where one reaches 1 per μm to where all do, is 0.03 eV.", "Up to 10 eV, the mean ε₂, smoothed by 0.1 eV, has peaks of 8.8 at 4.6 eV and 9.6 at 7.3 eV.", "Sunlight (AM1.5G) offers 1.1 mA/cm² above the band gap of 3.19 eV, of which a film 500 nm thick on a mirror, with no reflection at its front, absorbs 0.0. With only the radiative loss of a perfect absorber with that gap, a film's efficiency would be 0.1%."]}, "run_times": {"this_property": ["Our DFT code, HSE06 single point with band energies (8 atoms, 54 k-points, bands at 5 k-points): 42 s on 16 vCPUs (AMD EPYC).", "Our DFT code, r²SCAN single point with independent-particle optics (8 atoms, 96 k-points, 24-point k-mesh for the optics, 77 bands, k·p interpolation between the k-points): 77 s on 4 vCPUs (Intel Xeon).", "Our DFT code, r²SCAN single point with independent-particle optics (8 atoms, 96 k-points, 1 k-point for the optics, 26 empty bands): 14 s on 4 vCPUs (Intel Xeon).", "Together these used 17 vCPU-minutes."]}}